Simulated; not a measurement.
{"formula": "HgBeTe2", "space_group": "I-42d", "property": "point defect", "of": {"defect": "Sm on Hg's site"}, "method": {"name": "r²SCAN+rVV10 supercell at one k-point, searched from several starting structures in PBEsol, corrected for its size, and set against HSE06's band edges, with the 4f electrons of Sm held in the core, as many as Sm³⁺ has", "program": "VASP 6.6.1, with our DFT code for the band edges and the permittivity, and pydefect 0.10.1 for the correction", "known_error": "This sort of defect wasn't checked systematically, but donors' levels deeper than 0.1 eV were 0.4 eV from measured ones on average, and anion vacancies' 0.6 eV; any level at which the 4f shell of Sm gains or loses an electron is missing, and so is any charge that needs one; formation energies were 0.5 eV off for Schottky and Frenkel pairs, nearly all in halides, and a like calculation of neutral oxygen vacancies was 0.8 eV off."}, "notes": ["Charges from +1 to −1 were calculated, in a supercell of 48 atoms whose images lie 11.3 Å apart. There, at one mean-value k-point, away from Γ, VASP relaxed eleven defect structures with PBEsol, and then, with r²SCAN+rVV10, the best at each charge that the defect held. A relaxation stops, often at its first step in the second functional, once it is predicted to gain under 4 meV more in the first or 8 meV in the second, and that gain is counted. One that runs out of steps may have up to 50 meV left. The size correction (after Kumagai and Oba) uses a static permittivity of 14.5 to 15.0 by axis.", "The 4f electrons of Sm are held in the core, so any band edge, level or trapping that they would bring is left out.", "The remaining notes are on the crystal's structure and ground state.", "The gap in r²SCAN+rVV10 is typically 20 to 30% too narrow, by our tests.", "With spin–orbit coupling a gap in r²SCAN+rVV10 is usually too narrow, so it needn't be nearer the real one than the gap without."], "caution": "Some of these results are doubtful; see the notes after them.", "values": {"host_band_gap_eV": 1.91, "stable_charges": [1, -1], "further_charges_may_be_stable": true, "transition_levels": [{"charges": "+1/-1", "above_valence_band_eV": 1.23, "below_conduction_band_eV": 0.68}], "formation_energy_with_fermi_level_at_valence_band_top_eV": {"+1": 1.08, "-1": 3.53}, "formation_energy_with_fermi_level_in_mid_gap_eV": 2.03, "growth_for_these_energies": {"favours_the_defect": "most", "chemical_potentials_from_elements_at_0_K_eV": {"Sm": -3.82, "Hg": 0.0}, "in_equilibrium_with": ["the phases into which the crystal would decompose, in its place", "elemental Hg", "solid HgTe from the Materials Project", "solid Sm₂Te₃ from the Materials Project"]}}, "structure": {"cell": {"a": 6.127, "c": 11.804}, "sites": [["Hg", "4a", 0, 0, 0], ["Be", "4b", 0, 0, 0.5], ["Te", "8d", 0.3021, 0.25, 0.125]], "relaxed_in": "r²SCAN+rVV10", "starting_structure": "a calculated one from the Alexandria database"}, "ground_state": {"method": "r²SCAN+rVV10", "program": "our DFT code", "energy_above_hull_meV_per_atom": 13, "magnetic_order": "none"}, "notes_on_the_results": {"notes": ["Aligned by the mean electrostatic potential, HSE06's valence-band top lies 0.24 eV below r²SCAN+rVV10's, and its conduction-band bottom 0.22 eV above r²SCAN+rVV10's, whose gap is 1.44 eV with the supercell's settings. These values leave out spin–orbit coupling, which narrows the ground state's gap by 0.27 eV. Unless it is said below, a deep level stays put while those edges move, so its depth changes by that edge's shift.", "The level (+1/−1) is where those two charges cross, but the charge 0 may be stable between them, since the search for a trapped electron found only one that has at most a quarter of its orbital on any one atom, and whose depth this method can't give. Such a carrier can still be a small polaron that one atom shares with its neighbours. By r²SCAN or r²SCAN+rVV10, with the self-interaction taken out, most that we examined had over two thirds of their orbital on seven atoms. The charge of −1 may not be stable at all, since the state at a charge of 0 may lie lower.", "At a charge of +1, it has 6 Te at 2.97 to 3.53 Å, 2 Be at 3.10 to 3.17 Å and 1 Hg at 3.20 Å, where Hg had 4 Te at 2.82 Å (of which 1 Te is now 4.32 Å away), and lies 1.9 Å off the site. At a charge of −1, it has 1 Hg at 2.86 Å, 6 Te at 3.02 to 3.41 Å and 2 Be at 3.22 to 3.27 Å, where Hg had 4 Te at 2.82 Å (of which 1 Te is now 4.91 Å away), and lies 2.3 Å off the site.", "The competing phases have Sm only as trivalent, so a real phase with another valence could raise the defect's least cost. These energies put the crystal 13 meV per atom above its competing phases of other formulas, which is within the functional's error, so it is taken as level with them, which narrows the chemical potentials' range or fixes them.", "These further numbers aren't settled. A state at a charge of 0 isn't counted, since a carrier might trap itself more deeply. If it is counted, then by r²SCAN+rVV10's own states, at +1, 0 and −1, the metastable (+1/0) lies 0.67 eV below the conduction-band bottom. At a charge of 0 the search for a trapped electron found one that is bound by 0.70 eV, but only 24% of it lies on its leading atom. The distortion that traps the electron costs 0.45 eV, so that its light would peak at 0.76 eV.", "At a charge of −1 it has moved so far that it is really an interstitial beside a vacancy. This Sm has its usual valence at a charge of +1, so at −1 the last electrons may be trapped on the host's atoms beside it. Only the nearest neighbours are listed, so longer bonds may be left out."]}, "run_times": {"this_property": ["Our DFT code, r²SCAN single point, 2 runs (8 atoms): 9 s (75 k-points) and 15 s (200 k-points) on 4 vCPUs (AMD EPYC).", "Our DFT code, r²SCAN single point with band energies, 3 runs (8 atoms): from 8 s (5×5×5 k-mesh, bands at 4 k-points) to 14 s (75 k-points, bands at 19 k-points) on 4 vCPUs (AMD EPYC), summing to 36 s.", "Our DFT code, HSE06 single point with band energies (8 atoms, 75 k-points, bands at 3 k-points): 49 s on 16 vCPUs (AMD EPYC).", "Our DFT code, r²SCAN DFPT Γ-point phonons, permittivity and Born charges with their ground state (8 atoms, 5×5×5 k-mesh, 7×7×7 k-mesh for the density and further k-points of its own for the field's response): 84 s on 16 vCPUs (AMD EPYC).", "pydefect, finite-size charge corrections, 13 runs: 2 to 3 s each on 4 vCPUs, summing to 30 s.", "Its runs, timed or not, include those on the perfect crystal, and any on an element, but not those behind its hull of competing phases."]}}